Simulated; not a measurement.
{"material": "V₂Ga₅ on β-Ga₂O₃(100)", "family": "contacts to zinc oxide and gallium oxide", "design": {"semiconductor": "beta-Ga2O3", "face": "(100)", "contact": "V2Ga5"}, "name": "V₂Ga₅ on β-Ga₂O₃(100)", "semiconductor": "beta-Ga2O3", "semiconductor_face": "(100)", "contact": "V2Ga5", "contact_structure": "relaxed from COD 9008112", "contact_space_group": "P4/mbm", "spin": "none, so any magnetic order is left out", "terminating_element": null, "segregated_element": null, "method": "Periodic cells of alternating semiconductor and contact, each with two interfaces and its own orientation of the contact, which takes the strain. The learned potential PET-MAD chose each cell's endings and arrangement. The DFT code then relaxed all but the semiconductor's middle in r²SCAN (PAW, 480 eV). A barrier joins r²SCAN's Fermi level to the bulk's HSE06 band edges through the electrostatic potential in that middle. It and the interface energy are means of the cell's two interfaces. The interface energy is against the bulk semiconductor and the strained contact, whose strain energy is the learned potential's, at the chemical potentials given, which are in the middle of any range that is left free, and against the pure element for any added atoms. That with no reservoir has each cell at the potentials that favour it least, of those that the two crystals allow. A relaxation has settled once its forces are under 0.12 eV/Å and the next step promises under 0.03 eV, or once they are under 0.35 eV/Å and two steps have gained under 0.03 eV.", "check_against_measurements": {"summary": "This method failed its comparison with measurements on such contacts. Against published electron barriers of 28 contacts on ZnO and β-Ga₂O₃, it was 0.57 eV off (root mean square), and 0.28 eV too low on average. The difference between two contacts was 0.75 eV off, which is worse than the 0.25 eV of predicting none, as it makes barriers vary with the metal far more than measured ones do. Compounds and interface energies are unchecked. That comparison came before the search was made to favour stoichiometric faces, and a rerun of most of its cases was still worse than predicting none. The calculated gaps of ZnO and β-Ga₂O₃ are only 2.50 and 4.19 eV, against a measured 3.35 (as quoted in Allen's thesis, University of Canterbury, 2008) and 4.88 (as quoted by Mock et al., Physical Review B 96, 245205, 2017), so hole barriers are probably too low. So these values are this method's, and aren't known to be a real contact's.", "properties": {}}, "notes": ["with one cell, the barrier is that of the arrangement found, and another search could give a different one", "every interface is clean and at 0 K; the search lets the outer 3 to 4 Å of each crystal mix, which for a reactive metal can take up most or all of the contact, as that may be only 11 Å thick", "the search is short and can miss the lowest arrangement, and the barriers have no image lowering or band bending", "the k-mesh is shifted to leave out the zone's centre, so states at a band's very edge aren't sampled; a negative barrier means that the Fermi level lies in the band, and its size is rough", "in choosing the cells, any more or less O than a stoichiometric face has was priced at whichever end of the semiconductor's range of chemical potentials favours it least"], "caution": "Some of these results are doubtful; see the notes after them.", "electron_barrier_eV": 0.27, "hole_barrier_eV": 3.92, "hse06_band_gap_eV": 4.19, "interface_energy_J_per_m2": 1.65, "interface_energy_with_no_reservoir_J_per_m2": 1.76, "values_are": "means over the cells", "cells_without_a_result": 0, "barrier_standard_error_eV": 0.27, "barrier_standard_error_is": "from the 0.27 eV by which such a contact's cells usually scatter", "chemical_potentials_against_the_elements_eV": {"Ga": -0.19, "O": -3.35, "V": -0.47}, "cells": [{"contact_face": "(100)", "contact_strains_percent": [6.0, -6.1], "area_angstrom2": 70.6, "formula": "Ga119O96V20", "electron_barrier_eV": 0.27, "hole_barrier_eV": 3.92, "interface_energy_J_per_m2": 1.65, "k_mesh": [4, 4, 1], "largest_force_eV_per_angstrom": 0.061, "relaxation_settled": true, "thickest_mixed_layer_angstrom": 0.0, "contact_atoms": 75, "contact_atoms_over_3.6_angstrom_from_the_semiconductors": 60, "structure_from_the_learned_potential": {"lattice_angstrom": [[6.077, 5.808, 0.0], [-6.077, 5.808, 0.0], [3.509, -1.048, 42.041]], "species": ["Ga", "Ga", "Ga", "Ga", "Ga", "Ga", "V", "V", "V", "Ga", "Ga", "Ga", "Ga", "Ga", "Ga", "Ga", "Ga", "Ga", "O", "O", "Ga", "O", "O", "O", "O", "O", "O", "Ga", "Ga", "Ga", "Ga", "Ga", "Ga", "Ga", "O", "O", "O", "O", "O", "O", "O", "O", "Ga", "Ga", "Ga", "Ga", "Ga", "Ga", "Ga", "Ga", "O", "O", "O", "O", "O", "O", "O", "O", "O", "O", "O", "O", "O", "O", "O", "O", "Ga", "Ga", "Ga", "Ga", "Ga", "Ga", "Ga", "Ga", "O", "O", "O", "O", "O", "O", "O", "O", "Ga", "Ga", "Ga", "Ga", "Ga", "Ga", "Ga", "Ga", "O", "O", "O", "O", "O", "O", "O", "O", "O", "O", "O", "O", "O", "O", "O", "O", "Ga", "Ga", "Ga", "Ga", "Ga", "Ga", "Ga", "Ga", "O", "O", "O", "O", "O", "O", "O", "O", "Ga", "Ga", "Ga", "Ga", "Ga", "Ga", "Ga", "Ga", "O", "O", "O", "O", "O", "O", "O", "O", "O", "O", "O", "O", "O", "O", "O", "O", "Ga", "Ga", "Ga", "Ga", "Ga", "Ga", "Ga", "Ga", "O", "O", "O", "O", "O", "O", "O", "O", "Ga", "Ga", "Ga", "Ga", "Ga", "Ga", "Ga", "O", "O", "O", "O", "O", "O", "Ga", "O", "O", "V", "V", "Ga", "Ga", "Ga", "Ga", "Ga", "Ga", "Ga", "Ga", "Ga", "Ga", "V", "V", "V", "Ga", "Ga", "Ga", "Ga", "Ga", "Ga", "V", "V", "V", "Ga", "Ga", "Ga", "Ga", "Ga", "Ga", "Ga", "Ga", "Ga", "V", "V", "V", "Ga", "Ga", "Ga", "Ga", "Ga", "Ga", "V", "V", "V", "Ga", "Ga", "Ga", "Ga", "Ga", "Ga", "Ga", "Ga", "Ga", "V", "V", "V"], "cartesian_positions_angstrom": [[2.262, 6.692, -16.657], [0.251, 4.765, -16.667], [-1.784, 2.79, -16.379], [-2.843, 7.629, -16.166], [-4.805, 5.678, -16.169], [-0.829, 9.612, -15.985], [-2.24, 5.18, -15.771], [1.733, 9.004, -15.743], [-0.289, 7.103, -15.687], [-0.28, 1.347, -14.642], [3.757, 5.565, -14.619], [1.823, 3.466, -14.51], [-0.377, 4.758, -14.09], [1.646, 6.598, -13.981], [-3.902, 4.788, -13.777], [-2.005, 7.241, -13.663], [0.176, 8.829, -13.588], [-4.464, 7.095, -12.999], [1.461, 1.614, -11.076], [1.6, 7.432, -11.098], [0.001, 8.792, -10.994], [-1.629, 7.46, -11.081], [-1.491, 1.714, -10.997], [-1.518, 4.239, -11.001], [-1.57, 10.076, -10.967], [1.62, 10.029, -10.964], [1.505, 4.165, -10.943], [-3.015, 2.916, -10.71], [3.066, 3.026, -10.686], [-0.05, 3.003, -10.672], [1.526, 5.858, -10.088], [-1.531, 5.873, -10.08], [4.552, 5.894, -10.066], [-4.549, 5.803, -10.007], [-0.001, 5.869, -9.061], [-0.003, 0.089, -9.027], [3.031, 5.878, -9.03], [-3.026, 5.901, -9.009], [0.001, 8.705, -9.004], [3.024, 2.881, -8.834], [-3.023, 2.904, -8.838], [0.004, 2.898, -8.81], [-1.473, 8.741, -7.875], [1.48, 8.738, -7.88], [-1.525, 2.942, -7.772], [1.525, 2.944, -7.767], [0.001, 5.782, -7.061], [3.04, 5.761, -7.058], [-0.003, 11.559, -7.046], [-3.038, 5.758, -7.044], [-4.567, 4.55, -7.035], [4.565, 4.546, -7.024], [-1.514, 4.572, -6.979], [1.517, 4.575, -6.982], [-1.501, 7.164, -6.901], [1.505, 7.162, -6.905], [4.557, 7.141, -6.878], [-4.557, 7.142, -6.873], [-3.038, 5.96, -5.068], [0.001, 0.15, -5.063], [0.001, 5.966, -5.061], [3.038, 5.961, -5.069], [-3.038, 8.578, -4.931], [0.0, 2.77, -4.931], [0.0, 8.578, -4.931], [3.038, 8.578, -4.931], [-1.519, 7.369, -4.864], [1.519, 1.561, -4.864], [1.519, 7.369, -4.864], [-1.519, 1.561, -4.864], [-3.038, 4.38, -4.054], [0.0, 10.188, -4.054], [0.0, 4.38, -4.054], [3.038, 4.38, -4.054], [-1.519, 4.423, -3.02], [-4.557, 4.423, -3.02], [1.519, 4.423, -3.02], [4.557, 4.423, -3.02], [-1.519, 7.234, -2.931], [-4.557, 7.234, -2.931], [1.519, 7.234, -2.931], [4.557, 7.234, -2.931], [0.0, 7.276, -1.897], [-3.038, 7.276, -1.897], [3.038, 7.276, -1.897], [0.0, 1.469, -1.897], [-1.519, 4.288, -1.087], [1.519, 10.096, -1.087], [1.519, 4.288, -1.087], [-1.519, 10.096, -1.087], [0.0, 3.079, -1.02], [-3.038, 3.079, -1.02], [3.038, 3.079, -1.02], [0.0, 8.886, -1.02], [0.0, 5.69, -0.913], [-3.038, 5.69, -0.913], [3.038, 5.69, -0.913], [0.0, 11.498, -0.913], [-1.519, 4.504, 0.913], [-4.557, 4.504, 0.913], [1.519, 4.504, 0.913], [4.557, 4.504, 0.913], [-1.519, 7.116, 1.02], [-4.557, 7.116, 1.02], [1.519, 7.116, 1.02], [4.557, 7.116, 1.02], [0.0, 5.907, 1.087], [-3.038, 5.907, 1.087], [3.038, 5.907, 1.087], [0.0, 0.099, 1.087], [-1.519, 2.918, 1.897], [1.519, 8.726, 1.897], [1.519, 2.918, 1.897], [-1.519, 8.726, 1.897], [0.0, 2.961, 2.931], [-3.038, 2.961, 2.931], [3.038, 2.961, 2.931], [0.0, 8.769, 2.931], [0.0, 5.772, 3.02], [-3.038, 5.772, 3.02], [3.038, 5.772, 3.02], [0.0, 11.58, 3.02], [1.519, 5.814, 4.054], [-1.519, 5.814, 4.054], [4.557, 5.814, 4.054], [-4.557, 5.814, 4.054], [0.0, 2.826, 4.864], [3.038, 8.634, 4.864], [-3.038, 8.634, 4.864], [0.0, 8.634, 4.864], [1.519, 1.616, 4.931], [-1.519, 1.616, 4.931], [-1.519, 7.424, 4.931], [1.519, 7.424, 4.931], [1.521, 4.236, 5.07], [-1.522, 4.234, 5.074], [-1.517, 10.042, 5.077], [1.519, 10.037, 5.07], [0.005, 3.064, 6.892], [3.042, 3.064, 6.894], [-3.058, 3.03, 6.921], [0.011, 8.834, 6.929], [0.001, 11.428, 6.991], [-3.046, 5.629, 6.998], [0.019, 5.666, 7.023], [3.023, 5.668, 7.036], [-1.513, 4.454, 7.026], [4.546, 4.447, 7.043], [1.523, 4.461, 7.04], [-4.56, 4.41, 7.055], [-0.007, 1.445, 7.771], [-3.022, 7.262, 7.787], [0.051, 7.264, 7.909], [2.993, 7.276, 7.912], [1.52, 1.519, 8.81], [4.575, 7.264, 8.862], [-1.524, 7.26, 8.882], [-1.513, 4.33, 8.969], [-1.542, 10.134, 9.012], [1.509, 10.112, 9.054], [1.519, 7.262, 9.074], [1.528, 4.408, 9.069], [-3.009, 4.401, 10.028], [-0.024, 4.255, 10.01], [-0.035, 10.168, 10.054], [3.052, 4.397, 10.073], [-4.579, 7.207, 10.683], [-1.435, 1.474, 10.733], [-1.571, 7.231, 10.752], [0.052, 0.168, 10.954], [3.183, 8.603, 10.955], [-3.072, 6.023, 10.959], [-0.147, 8.536, 11.009], [-3.096, 8.564, 11.012], [0.043, 2.694, 11.023], [1.514, 7.577, 11.042], [3.411, 5.839, 11.234], [-0.352, 5.663, 11.221], [0.503, 5.149, 12.847], [2.484, 6.209, 12.907], [2.418, 3.354, 12.974], [0.284, 11.119, 14.031], [-1.393, 9.236, 14.002], [-3.747, 6.853, 13.978], [0.23, 7.141, 14.275], [-1.728, 5.071, 14.266], [2.354, 8.754, 14.246], [4.273, 6.986, 14.847], [0.107, 3.292, 14.906], [2.027, 5.228, 15.184], [-1.778, 7.075, 16.114], [-3.774, 5.094, 15.937], [0.267, 9.002, 16.055], [3.764, 3.734, 16.478], [1.741, 1.801, 16.433], [5.795, 5.636, 16.524], [0.694, 6.639, 17.005], [-1.292, 4.688, 16.915], [2.767, 8.539, 16.906], [1.245, 4.164, 17.419], [-0.774, 2.222, 17.323], [3.256, 6.102, 17.449], [-0.912, 8.152, 18.42], [-2.93, 6.184, 18.383], [1.151, 10.053, 18.402], [3.326, 4.075, 19.005], [1.296, 2.126, 18.974], [5.364, 6.018, 18.996], [1.501, 5.843, 19.499], [-0.537, 3.894, 19.462], [3.53, 7.783, 19.472], [-2.712, 7.863, 20.58], [-4.716, 5.92, 20.55], [-0.674, 9.798, 20.585], [-0.136, 7.327, 20.848], [-2.159, 5.393, 20.844], [1.891, 9.258, 20.866], [2.908, 4.43, 21.543], [0.876, 2.481, 21.536], [4.933, 6.362, 21.538], [0.34, 4.958, 21.806], [-1.691, 3.019, 21.816], [2.379, 6.9, 21.85], [-1.547, 8.734, 22.918], [-3.571, 6.817, 22.941], [0.494, 10.686, 22.924], [0.285, 6.993, 23.385], [-1.721, 5.046, 23.384], [2.32, 8.922, 23.442], [2.113, 5.208, 23.97], [0.106, 3.245, 23.988], [4.124, 7.156, 24.004], [-1.806, 7.044, 25.002], [-3.788, 5.151, 24.995], [0.23, 8.989, 25.034]]}, "structure_relaxed_in_r2scan": {"lattice_angstrom": [[6.077, 5.808, 0.0], [-6.077, 5.808, 0.0], [3.471, -1.028, 41.927]], "species": ["Ga", "Ga", "Ga", "Ga", "Ga", "Ga", "V", "V", "V", "Ga", "Ga", "Ga", "Ga", "Ga", "Ga", "Ga", "Ga", "Ga", "O", "O", "Ga", "O", "O", "O", "O", "O", "O", "Ga", "Ga", "Ga", "Ga", "Ga", "Ga", "Ga", "O", "O", "O", "O", "O", "O", "O", "O", "Ga", "Ga", "Ga", "Ga", "Ga", "Ga", "Ga", "Ga", "O", "O", "O", "O", "O", "O", "O", "O", "O", "O", "O", "O", "O", "O", "O", "O", "Ga", "Ga", "Ga", "Ga", "Ga", "Ga", "Ga", "Ga", "O", "O", "O", "O", "O", "O", "O", "O", "Ga", "Ga", "Ga", "Ga", "Ga", "Ga", "Ga", "Ga", "O", "O", "O", "O", "O", "O", "O", "O", "O", "O", "O", "O", "O", "O", "O", "O", "Ga", "Ga", "Ga", "Ga", "Ga", "Ga", "Ga", "Ga", "O", "O", "O", "O", "O", "O", "O", "O", "Ga", "Ga", "Ga", "Ga", "Ga", "Ga", "Ga", "Ga", "O", "O", "O", "O", "O", "O", "O", "O", "O", "O", "O", "O", "O", "O", "O", "O", "Ga", "Ga", "Ga", "Ga", "Ga", "Ga", "Ga", "Ga", "O", "O", "O", "O", "O", "O", "O", "O", "Ga", "Ga", "Ga", "Ga", "Ga", "Ga", "Ga", "O", "O", "O", "O", "O", "O", "Ga", "O", "O", "V", "V", "Ga", "Ga", "Ga", "Ga", "Ga", "Ga", "Ga", "Ga", "Ga", "Ga", "V", "V", "V", "Ga", "Ga", "Ga", "Ga", "Ga", "Ga", "V", "V", "V", "Ga", "Ga", "Ga", "Ga", "Ga", "Ga", "Ga", "Ga", "Ga", "V", "V", "V", "Ga", "Ga", "Ga", "Ga", "Ga", "Ga", "V", "V", "V", "Ga", "Ga", "Ga", "Ga", "Ga", "Ga", "Ga", "Ga", "Ga", "V", "V", "V"], "cartesian_positions_angstrom": [[2.291, 6.674, -16.567], [0.27, 4.776, -16.62], [-1.758, 2.793, -16.348], [-2.808, 7.62, -16.054], [-4.767, 5.671, -16.069], [-0.788, 9.612, -15.881], [-2.207, 5.151, -15.685], [1.806, 9.039, -15.618], [-0.276, 7.088, -15.547], [-0.314, 1.286, -14.604], [3.721, 5.429, -14.546], [1.74, 3.39, -14.491], [-0.277, 4.822, -14.046], [1.731, 6.742, -13.956], [-3.816, 4.76, -13.674], [-1.996, 7.004, -13.61], [0.126, 8.84, -13.543], [-4.491, 7.075, -12.986], [1.441, 1.63, -11.025], [1.636, 7.434, -11.042], [0.013, 8.83, -11.069], [-1.695, 7.431, -11.094], [-1.488, 1.714, -10.947], [-1.515, 4.234, -10.95], [-1.598, 10.073, -10.913], [1.647, 10.04, -10.899], [1.494, 4.175, -10.904], [-3.01, 2.917, -10.696], [3.048, 3.019, -10.712], [-0.047, 3.0, -10.668], [1.525, 5.864, -10.074], [-1.547, 5.879, -10.074], [4.542, 5.891, -10.053], [-4.549, 5.822, -9.993], [-0.013, 5.877, -9.039], [-0.009, 0.083, -8.999], [3.026, 5.879, -8.988], [-3.03, 5.904, -8.969], [-0.007, 8.705, -9.002], [3.016, 2.886, -8.832], [-3.019, 2.911, -8.805], [0.001, 2.91, -8.784], [-1.479, 8.745, -7.897], [1.469, 8.742, -7.896], [-1.524, 2.947, -7.761], [1.527, 2.948, -7.77], [-0.002, 5.786, -7.068], [3.037, 5.756, -7.057], [-0.006, 11.552, -7.05], [-3.042, 5.754, -7.042], [-4.572, 4.541, -6.999], [4.561, 4.537, -6.992], [-1.513, 4.571, -6.937], [1.512, 4.571, -6.947], [-1.504, 7.17, -6.879], [1.499, 7.167, -6.882], [4.557, 7.14, -6.849], [-4.559, 7.146, -6.849], [-3.039, 5.968, -5.04], [-0.001, 0.156, -5.037], [-0.001, 5.974, -5.033], [3.036, 5.968, -5.043], [-3.038, 8.578, -4.931], [0.0, 2.77, -4.931], [0.0, 8.578, -4.931], [3.038, 8.578, -4.931], [-1.519, 7.369, -4.864], [1.519, 1.561, -4.864], [1.519, 7.369, -4.864], [-1.519, 1.561, -4.864], [-3.038, 4.38, -4.054], [0.0, 10.188, -4.054], [0.0, 4.38, -4.054], [3.038, 4.38, -4.054], [-1.519, 4.423, -3.02], [-4.557, 4.423, -3.02], [1.519, 4.423, -3.02], [4.557, 4.423, -3.02], [-1.519, 7.234, -2.931], [-4.557, 7.234, -2.931], [1.519, 7.234, -2.931], [4.557, 7.234, -2.931], [0.0, 7.276, -1.897], [-3.038, 7.276, -1.897], [3.038, 7.276, -1.897], [0.0, 1.469, -1.897], [-1.519, 4.288, -1.087], [1.519, 10.096, -1.087], [1.519, 4.288, -1.087], [-1.519, 10.096, -1.087], [0.0, 3.079, -1.02], [-3.038, 3.079, -1.02], [3.038, 3.079, -1.02], [0.0, 8.886, -1.02], [0.0, 5.69, -0.913], [-3.038, 5.69, -0.913], [3.038, 5.69, -0.913], [0.0, 11.498, -0.913], [-1.519, 4.504, 0.913], [-4.557, 4.504, 0.913], [1.519, 4.504, 0.913], [4.557, 4.504, 0.913], [-1.519, 7.116, 1.02], [-4.557, 7.116, 1.02], [1.519, 7.116, 1.02], [4.557, 7.116, 1.02], [0.0, 5.907, 1.087], [-3.038, 5.907, 1.087], [3.038, 5.907, 1.087], [0.0, 0.099, 1.087], [-1.519, 2.918, 1.897], [1.519, 8.726, 1.897], [1.519, 2.918, 1.897], [-1.519, 8.726, 1.897], [0.0, 2.961, 2.931], [-3.038, 2.961, 2.931], [3.038, 2.961, 2.931], [0.0, 8.769, 2.931], [0.0, 5.772, 3.02], [-3.038, 5.772, 3.02], [3.038, 5.772, 3.02], [0.0, 11.58, 3.02], [1.519, 5.814, 4.054], [-1.519, 5.814, 4.054], [4.557, 5.814, 4.054], [-4.557, 5.814, 4.054], [0.0, 2.826, 4.864], [3.038, 8.634, 4.864], [-3.038, 8.634, 4.864], [0.0, 8.634, 4.864], [1.519, 1.616, 4.931], [-1.519, 1.616, 4.931], [-1.519, 7.424, 4.931], [1.519, 7.424, 4.931], [1.524, 4.228, 5.035], [-1.517, 4.227, 5.038], [-1.517, 10.035, 5.042], [1.522, 10.029, 5.032], [0.016, 3.057, 6.859], [3.043, 3.058, 6.862], [-3.051, 3.03, 6.878], [0.014, 8.837, 6.884], [0.011, 11.44, 6.941], [-3.04, 5.642, 6.943], [0.03, 5.669, 6.966], [3.03, 5.673, 6.978], [-1.504, 4.462, 7.019], [4.552, 4.455, 7.047], [1.533, 4.46, 7.054], [-4.553, 4.418, 7.051], [0.008, 1.442, 7.783], [-3.025, 7.258, 7.797], [0.063, 7.26, 7.891], [2.995, 7.27, 7.902], [1.527, 1.515, 8.813], [4.577, 7.253, 8.827], [-1.51, 7.254, 8.839], [-1.491, 4.335, 8.924], [-1.542, 10.149, 8.979], [1.522, 10.118, 9.004], [1.523, 7.266, 9.024], [1.547, 4.415, 9.044], [-2.992, 4.388, 10.001], [-0.01, 4.271, 10.001], [-0.025, 10.17, 10.026], [3.066, 4.406, 10.096], [-4.56, 7.209, 10.738], [-1.425, 1.461, 10.72], [-1.565, 7.222, 10.726], [0.068, 0.164, 10.905], [3.209, 8.596, 10.897], [-3.06, 6.009, 10.887], [-0.147, 8.541, 10.948], [-3.053, 8.551, 10.969], [0.038, 2.688, 10.964], [1.516, 7.606, 11.102], [3.465, 5.835, 11.239], [-0.39, 5.662, 11.2], [0.503, 5.122, 12.833], [2.462, 6.243, 12.91], [2.335, 3.319, 12.993], [0.161, 11.039, 14.076], [-1.504, 9.119, 14.049], [-3.875, 6.765, 13.871], [0.236, 7.118, 14.28], [-1.756, 5.059, 14.293], [2.3, 8.761, 14.164], [4.239, 6.963, 14.842], [0.095, 3.322, 14.938], [2.023, 5.22, 15.18], [-1.82, 7.079, 16.006], [-3.841, 5.051, 15.904], [0.246, 9.012, 15.998], [3.719, 3.723, 16.482], [1.682, 1.789, 16.35], [5.746, 5.656, 16.514], [0.667, 6.656, 16.98], [-1.344, 4.694, 16.899], [2.728, 8.531, 16.865], [1.194, 4.185, 17.412], [-0.83, 2.249, 17.34], [3.228, 6.118, 17.446], [-0.94, 8.144, 18.386], [-2.973, 6.17, 18.345], [1.106, 10.05, 18.381], [3.322, 4.077, 18.987], [1.3, 2.111, 18.92], [5.358, 6.017, 18.978], [1.499, 5.835, 19.486], [-0.532, 3.879, 19.463], [3.529, 7.78, 19.47], [-2.682, 7.84, 20.526], [-4.697, 5.912, 20.526], [-0.648, 9.794, 20.552], [-0.118, 7.327, 20.846], [-2.151, 5.38, 20.836], [1.896, 9.259, 20.865], [2.923, 4.419, 21.519], [0.892, 2.476, 21.486], [4.946, 6.348, 21.527], [0.352, 4.946, 21.804], [-1.676, 3.002, 21.818], [2.401, 6.903, 21.832], [-1.533, 8.724, 22.875], [-3.565, 6.8, 22.901], [0.48, 10.679, 22.915], [0.288, 6.982, 23.376], [-1.724, 5.043, 23.369], [2.309, 8.915, 23.437], [2.095, 5.212, 23.938], [0.084, 3.256, 23.946], [4.136, 7.152, 23.985], [-1.826, 7.061, 24.986], [-3.799, 5.178, 24.991], [0.187, 8.978, 25.015]]}}], "notes_on_the_results": {"notes": ["at electron barriers under 0.31 eV the Fermi level is inside r²SCAN's own conduction band, whose electrons may hold the barrier up", "the search could add or remove atoms at the chemical potentials given, as if from a reservoir, and the interface energy includes what that gained; had the two crystals been their only source, with pure elements left over, the same cells would give 1.76 J/m², or less if those elements reacted in turn", "the valence edge is the highest level on the k-mesh, without spin–orbit coupling, so the gap and the hole barrier may be a little over this method's converged values"]}, "run_times": ["structure search with the learned potential PET-MAD (235 atoms): 1,650 s on 16 vCPUs (AMD EPYC).", "r²SCAN relaxation (235 atoms): 885 s on 16 vCPUs (Intel Xeon).", "r²SCAN single point (235 atoms): 899 s on 60 vCPUs (Intel Xeon)."]}